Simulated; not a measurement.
{"formula": "Pd3ZnB", "space_group": "Cmmm", "property": "relaxed structure and formation energy", "method": {"name": "r²SCAN", "program": "dft", "known_error": "On alloys and other crystals with few anions or none in our tests, it missed measured formation enthalpies by 0.05 eV per atom and volumes by 1.5% on average. Its competing phases and elements may have used any of our builds. Put on one zero, their energies agreed within 0.13 meV per atom in nine of ten, but about one magnetic run in fifty ended in another state."}, "notes": ["A learned potential took the relaxation's first steps, and DFT finished it. No distortion of lower symmetry was looked for, except any that an order of spins or orbitals brings, so the crystal may be unstable against one.", "The hull is built from a list of measured and predicted phases of these elements, in the same method. Most of those were relaxed by a learned potential and then loosely by DFT, which in a few left the potential's cell as it was.", "In our tests the cohesive energies of 22 transition metals missed by 0.4 eV per atom on average, and a compound carries its elements' errors in proportion.", "The states at the Fermi level are averaged over about 0.1 eV.", "A label such as Pd1 counts that element's sites, in the structure's order.", "Our list of phases has no other structure of this formula, so none was compared."], "values": {"formation_energy_eV_per_atom": -0.342, "energy_above_hull_meV_per_atom": 63, "cohesive_energy_eV_per_atom": 4.33, "band_gap_eV": 0.0, "states_at_fermi_level_per_eV_per_atom": 0.29, "unenhanced_sommerfeld_coefficient_mJ_per_K2_per_mol_of_atoms": 0.69, "density_g_per_cm3": 9.61, "volume_Å3_per_atom": 13.66, "magnetic_order": "none", "dimensions_of_bonding": 3, "is_polar": false, "nearest_neighbours_Å": {"Pd–B": 2.11, "Pd–Zn": 2.57}, "neighbours": {"Pd1": "2 B at 2.11 Å (140° apart), 2 Zn at 2.57 Å and 10 Pd (4 at 2.88, 4 at 3.07 and 2 at 3.12 Å)", "Pd2": "2 B at 2.11 Å (96° apart), 3 Zn (2 at 2.65 and 1 at 2.72 Å) and 8 Pd at 2.79 to 3.12 Å", "Zn1": "8 Pd at 2.65 Å [cube]", "Zn2": "8 Pd (4 at 2.57 and 4 at 2.72 Å) and 2 Zn at 3.12 Å", "B": "6 Pd at 2.11 Å [BPd₆ octahedron, angles 84 to 96°]"}, "lowest_mixture_of_other_formulas": [{"formula": "Pd2B", "space_group": "Pnnm", "share_of_atoms": 0.6, "formation_energy_eV_per_atom": -0.277, "structure_is_from": "the Materials Project"}, {"formula": "PdZn", "space_group": "P4/mmm", "share_of_atoms": 0.4, "formation_energy_eV_per_atom": -0.596, "structure_is_from": "the Materials Project"}], "energy_above_that_mixture_meV_per_atom": 63}, "structure": {"cell": {"a": 7.926, "b": 11.051, "c": 3.119}, "sites": [["Pd", "4i", 0, 0.315, 0], ["Pd", "8q", 0.2054, 0.1261, 0.5], ["Zn", "2a", 0, 0, 0], ["Zn", "2c", 0.5, 0, 0.5], ["B", "4e", 0.25, 0.25, 0]], "relaxed_in": "r²SCAN", "before_relaxation": {"source": "a calculated one from the Alexandria database", "space_group": "Cmmm", "cell": {"a": 8.07, "b": 11.272, "c": 3.086}, "sites": [["Pd", "4i", 0, 0.3108, 0], ["Pd", "8q", 0.2069, 0.1254, 0.5], ["Zn", "2a", 0, 0, 0], ["Zn", "2c", 0.5, 0, 0.5], ["B", "4e", 0.25, 0.25, 0]]}}, "notes_on_the_results": {"notes": ["The formation energy is relative to fcc Pd (ferromagnetic in r²SCAN, unlike the real metal; the moments lower that metal by about 10 meV per Pd atom), hcp Zn and α-rhombohedral B.", "No lower state came from starting with parallel spins."]}, "run_times": {"relaxation_and_ground_state": ["The learned potential PET-MAD, first guess at the structure, which DFT may not use (10 atoms): 11 s on 4 vCPUs (Intel Xeon).", "r²SCAN single point, 5 runs (10 atoms): from 10 s (72 k-points, spin-polarised) to 43 s (720 k-points) on 4 vCPUs (Intel Xeon), summing to 2.1 min.", "r²SCAN relaxation, 2 runs (10 atoms): 7 s (288 k-points, 6 steps) and 8 s (720 k-points, 4 steps) on 16 vCPUs (AMD EPYC).", "r²SCAN single point with band energies (10 atoms, 336 k-points, bands at 256 k-points): 19 s on 16 vCPUs (Intel Xeon).", "Together these used 18 vCPU-minutes."]}}